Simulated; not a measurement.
{"film": "amorphous Ga–Sn–Zn oxide (Ga:Sn:Zn = 1:2:4)", "defect": "one H in an oxygen vacancy", "series": "Single H atoms in oxygen vacancies in amorphous Ga–Sn–Zn oxide (Ga:Sn:Zn = 1:2:4), from site to site", "method": "Plane-wave PAW DFT in our DFT code, at the one k-point (¼, ¼, ¼) and at the film's own fixed lattice. r²SCAN found the structures, with the middle of a smooth cutoff at 330 eV in the searches and then at 540 eV. HSE06, DD-PBE0 and HISS are single points at those structures, at 510 eV. DD-PBE0 has 1/ε∞ = 0.275 of exact exchange, by the film's calculated ε∞, and HISS is a double range-separated hybrid. An even number of electrons was relaxed without spin, and then tested for a lower magnetic state in r²SCAN, but in the hybrids only at saddles with a narrow gap. \"HSE06, relaxed\" is no single point, but has each structure converged again in HSE06. At each charge DFT relaxed starting structures about the site, and for a full shell that stayed there a learned potential proposed more. The lowest form at the site was taken, which needn't be the lowest in the cell. Where hops were searched, it then settled, step by step, into any lower minimum that it reaches with its electrons kept, either over less than 0.2 eV or, if that minimum is no hop away, by a way no higher than its lowest hop. Values are for the settled form unless they say otherwise. Only forms with the H on metal were searched, and a hydroxyl beside trapped electrons may lie lower, as one did by 1.1 eV in r²SCAN in a cell of amorphous SnO₂. Further electrons count as the defect's if a metal within 4.2 Å of the H has a good share of them, so their trap may be a new bond beside it. Some starts at −1 moved metals, an O or the H by 1 to 3 Å to make room for one, and how fast such a form arises is unknown. The learned potential followed up only the first round of those starts, and only where that gave a new or lower form. A formation energy has the Fermi level at the conduction edge, counts O from ½O₂ and H from ½H₂ at rest, and has Kumagai and Oba's correction for a charge's images. A level (q/q′) is the Fermi level at which those charges tie. Levels are counted from the same method's conduction edge in the perfect cell, with its atoms at rest, so a negative one is in the gap and a positive one in the band. That edge is at Γ, from a 2×2×2 mesh. Electrons that spread over more than a quarter of the atoms are the band's, and give no value. Atoms' shares and charges, lengths and harmonic wavenumbers are r²SCAN's. A free energy adds the ideal gas and three modes for each atom that comes or goes, and no other change in the film's vibrations or edges. To see whether the glass itself had relaxed, each full shell's form was undone, with any missing O put back in the best of up to 25 holes. A form one hop away wasn't, and may include such a gain. It's the end of one of the lowest few hops, and others may end lower. A metal counts as bonded to O and to H within 2.35 and 2.2 Å for Ga, 2.6 and 2.35 Å for Sn and 2.5 and 2.25 Å for Zn. A bond to O is broken or made if it passes that by 0.15 Å on both sides. Coordinates are in Å from the O, the vacant site, the H or the middle of two H.", "film's_making": "The film is modelled by 6 cubic and periodic cells of 165 atoms, with no surface and no hydrogen of their own. They're fully oxidised (Ga at +3, Sn at +4, Zn at +2), so no cation dopes them, and they have no carriers. A learned potential cooled each from a melt, at 30 K/ps from 1,900 to 700 K, at no pressure. Its cations began mixed at random, and cells so small can't show whether they would separate. r²SCAN relaxed the cells to zero pressure, though a cube keeps a shear stress, mostly of 1 to 2 GPa, and aged them: it put a vacancy (neutral, and +2) or a proton at each O, or a hydride beside each metal atom, relaxed, undid that and relaxed again, and kept forms that were over 0.04 eV lower with no O–O or metal–metal bond. A wider search can still find lower ones. A sputtered or ALD film isn't made so, and its structure may differ.", "known_errors": "A random sample of defects was repeated, across some tens of amorphous oxides of In or Sn with various other cations. At the same structures, 34 r²SCAN levels differed in VASP by 0.03 eV, and 70 formation energies by 0.05 (root mean squares; 2 and 4% of the gap). From each method's conduction edge, 136 levels lay on average 0.53 eV higher in r²SCAN than in the RPA with G₀W₀'s edge, and 0.38 higher in HSE06 (20 and 14% of G₀W₀'s gap). DD-PBE0's and HISS's differed from the RPA's by 2 and 4% of it (root mean squares), though their gaps are 19 and 23% wider. None of those was a one-electron level, or that of a hydroxyl's own search. The following tests are of the same methods in amorphous In–Ga–Zn oxides, and not in this film. At 34 sites r²SCAN's search was repeated with twice the effort and another seed. Of their 60 forms, 49 kept their energy within 0.05 eV. Seven came out lower, by up to 0.4 eV (about 30% of r²SCAN's gap), and four higher, by up to 0.75. Forms in five compositions were relaxed again in cells eight times as large, in r²SCAN at the lower cutoff and with no new search. Some bare vacancies then gave their electrons to the band, and fell by 0.4 to 1.5 eV (30% of r²SCAN's gap or more), so the small cell can hold forms that a film wouldn't. They were all three neutral ones whose filled level lay within 0.3 eV of the conduction edge, three of 13 from there to 0.7, and seven of nine at +1 within 0.6, but none of 13 deeper forms. With electrons kept at the defect, 39 levels moved by 0.05 eV (root mean square; 4% of that gap), and 81 formation energies by 0.06, but 20 others, in which more than five atoms move over 0.5 Å, by 0.18 (15%). Those tests were made before starts that rearrange the film were added at −1. With about twice the starts, that form's energy then stayed within 0.05 eV at 11 of 16 sites, fell at two, by up to 0.7 eV (about half of r²SCAN's gap), and rose at three, by up to 0.5. In cells eight times as large, 20 forms with two electrons trapped beside one H were relaxed again too. Five of the nine whose filled level lay over r²SCAN's conduction edge or within 0.3 eV of it gave them to the band, but none of 11 deeper ones. With their electrons kept, their levels moved by 0.05 eV (root mean square; 3% of r²SCAN's gap).", "lab_check": "Nothing that this method gives for defects in this film has been checked against measurements. Against six measured amorphous oxides with Sn or Mg, HSE06's gaps were on average 31% too narrow, and HISS's and DD-PBE0's 12 and 15% off (root mean squares). What follows is of the same method in oxides of In, Ga and Zn alone. We found no measured thermodynamic level or formation energy of this defect in an amorphous film, so those and their trends with composition are unchecked. In crystalline ZnO, r²SCAN makes H on an O site a shallow donor, as is observed. Five of hydrogen's harmonic wavenumbers in crystalline ZnO and In₂O₃ were 5.3% from measured ones in r²SCAN (root mean square, with the stretches' anharmonicity taken out), which just misses our bar of 5%. This defect's two were 8% low and 5% high. HSE06's gap of amorphous InGaZnO₄ is 21% under measured ones, and DD-PBE0's and HISS's are 8 to 9% over.", "cell": {"atoms": "Ga10 Sn20 Zn40 O95", "side_Å": 12.75, "film's_density_g/cm³": 5.86}, "site": "cell 5, site 118 (GaSnZn), an O that was chosen at random, apart from its cell's others", "that_O_in_the_perfect_film": {"its_metals_(and_how_many_O_each_has)": "Ga at 1.85 Å (4 O), Zn at 1.96 Å (3 O), Sn at 2.06 Å (5 O)", "Bader_charge_e": -1.29, "electron's_potential_energy_over_the_mean_at_O_eV": -0.54, "atoms_within_3.5_Å_xyz": "O 0.00 0.00 0.00; Ga -1.08 -0.50 -1.41; Zn 1.72 -0.95 -0.01; Sn 0.44 1.94 0.53; O 1.94 1.01 1.53; O 0.33 2.52 -1.39; O 1.74 -1.68 -1.78; O -0.46 0.27 -2.96; O -1.29 -2.41 -1.50; O -1.87 -2.22 1.20; O -1.11 2.49 1.65; O -2.96 -0.45 -1.13"}, "cell's_gap_eV": {"r²SCAN": 1.18, "HSE06": 2.33, "DD-PBE0": 3.27, "HISS": 3.22, "HSE06, relaxed": 2.39}, "calculated_static_permittivity_in_the_correction": 13.1, "charges": [{"charge": "+1", "starting_structures": "29", "hydrogen_is": "H on metal", "hydrogen": [{"nearest_O_Å": 2.729, "its_metals": "Ga at 1.63 Å (3 O), Sn at 2.07 Å (4 O)", "Bader_charge_e": -0.43}], "from_the_chosen_site_Å": 0.55, "film's_change": {"furthest_move": "Zn by 2.26 Å", "move_over_0.5_Å": "2 Zn, 1 Ga, 3 O and 1 Sn", "bonds_broken": "1 Ga–O, 1 Sn–O and 1 Zn–O", "bonds_made": "2 Ga–O, 1 Sn–O and 3 Zn–O"}, "atoms_within_3.5_Å_xyz": "H 0.00 0.00 0.00; Ga -0.75 -0.63 -1.31; Sn 0.88 1.79 0.56; O 0.77 2.23 -1.37; O -0.07 -0.01 -2.89; O -2.61 -0.75 -1.05; O -0.66 2.24 1.74; O -1.29 -2.30 1.25; O 2.26 0.91 1.68; O -0.81 -2.59 -1.44; O 2.05 -1.82 -1.73; O -2.74 0.08 2.14", "H's_wavenumbers_cm⁻¹": [1587, 844, 610], "formation_energy_eV": {"r²SCAN": 3.46, "HSE06": 3.54, "DD-PBE0": 3.94, "HISS": 4.07, "HSE06, relaxed": 3.59}, "of_which_the_images'_correction_in_r²SCAN_eV": 0.1, "a_lower_form_one_hop_away": {"hop": "from H on metal to a hydroxyl", "barrier_in_r²SCAN_eV": 1.44, "formation_energy_eV": {"r²SCAN": 2.78, "HSE06": 2.82, "DD-PBE0": 3.24, "HISS": 3.47, "HSE06, relaxed": 2.86}}, "to_add_for_a_free_energy_eV": {"note": "Those two gases can't be in equilibrium together. In H₂, water sets a far lower potential for O, which wasn't calculated."}}, {"charge": "0", "starting_structures": "10, of which 7 gave electrons to the conduction band", "hydrogen_is": "H on metal", "hydrogen": [{"nearest_O_Å": 2.649, "its_metals": "Ga at 1.59 Å (3 O), Zn at 2.04 Å (3 O)", "Bader_charge_e": -0.4}], "trapped_electrons": {"of_the_highest_filled_level": "Sn with 3 O has 29% (and gains 0.67 e)"}, "from_the_chosen_site_Å": 0.25, "film's_change": {"furthest_move": "O by 2.45 Å", "move_over_0.5_Å": "4 O, 1 Sn, 3 Zn and 1 Ga", "bonds_broken": "1 Ga–O, 2 Sn–O and 4 Zn–O", "bonds_made": "1 Ga–O, 1 Sn–O and 3 Zn–O"}, "trapped_electrons'_Kohn–Sham_level_eV": {"r²SCAN": -0.96, "HSE06": -1.73, "DD-PBE0": -2.62, "HISS": -2.45, "HSE06, relaxed": -1.71}, "formation_energy_eV": {"r²SCAN": 4.59, "HSE06": 4.54, "DD-PBE0": 4.58, "HISS": 4.91, "HSE06, relaxed": 4.54}}, {"charge": "−1", "starting_structures": "81, of which 20 gave electrons to the conduction band, 5 trapped their charge elsewhere in the film and 2 went to another place or bonding", "hydrogen_is": "H on metal", "hydrogen": [{"nearest_O_Å": 2.614, "its_metals": "Ga at 1.66 Å (3 O), Zn at 1.74 Å (3 O)", "Bader_charge_e": -0.44}], "trapped_electrons": {"of_the_highest_filled_level": "Sn with 3 O has 25% (and gains 1.00 e)"}, "from_the_chosen_site_Å": 0.64, "film's_change": {"furthest_move": "O by 2.48 Å", "move_over_0.5_Å": "3 O, 3 Zn, 1 Sn and 1 Ga", "bonds_broken": "1 Ga–O, 2 Sn–O and 4 Zn–O", "bonds_made": "1 Ga–O, 1 Sn–O and 3 Zn–O"}, "atoms_within_3.5_Å_xyz": "H 0.00 0.00 0.00; Ga -1.19 0.19 -1.15; Zn 1.71 -0.22 0.23; O 1.78 -1.15 -1.53; O -1.86 -1.29 1.32; O -1.42 -1.75 -1.40; O 1.79 1.33 1.56; O -0.52 0.90 -2.75; Sn -0.98 -2.82 0.29; Sn -1.40 2.68 -0.10; O 2.53 -1.58 1.28; O -3.14 0.13 -1.02", "H's_wavenumbers_cm⁻¹": [1623, 867, 664], "trapped_electrons'_Kohn–Sham_level_eV": {"r²SCAN": -0.6, "HSE06": -1.33, "DD-PBE0": -2.2, "HISS": -1.94, "HSE06, relaxed": -1.35}, "formation_energy_eV": {"r²SCAN": 4.18, "HSE06": 3.79, "DD-PBE0": 3.42, "HISS": 3.74, "HSE06, relaxed": 3.75}, "of_which_the_images'_correction_in_r²SCAN_eV": 0.13, "to_add_for_a_free_energy_eV": {"note": "Those two gases can't be in equilibrium together. In H₂, water sets a far lower potential for O, which wasn't calculated."}}], "level_(+1/−1)_from_the_conduction_edge_eV": {"r²SCAN": 0.36, "HSE06": 0.13, "DD-PBE0": -0.26, "HISS": -0.16, "HSE06, relaxed": 0.08}, "that_level_with_the_lower_forms_one_hop_away_eV": {"r²SCAN": 0.7, "HSE06": 0.49, "DD-PBE0": 0.09, "HISS": 0.14, "HSE06, relaxed": 0.44}, "stable_charge_at_the_conduction_edge,_before_any_hop": {"r²SCAN": "+1", "HSE06": "+1", "DD-PBE0": "−1", "HISS": "−1", "HSE06, relaxed": "+1"}, "those_methods_agree_on_it": false, "formation_energy_of_this_site's_vacancy_with_no_H,_before_any_settling_elsewhere,_by_charge_eV": {"+2": {"r²SCAN": 4.48, "HSE06": 4.87, "DD-PBE0": 5.72, "HISS": 5.96, "HSE06, relaxed": 4.93}, "0": {"r²SCAN": 3.7, "HSE06": 3.58, "DD-PBE0": 3.65, "HISS": 4.08, "HSE06, relaxed": 3.59}}, "energy_of_filling_it_from_H₂,_for_each_H,_with_electrons_at_the_conduction_edge_eV": {"from charge 0 to +1": {"r²SCAN": -0.24, "HSE06": -0.05, "DD-PBE0": 0.3, "HISS": 0.0, "HSE06, relaxed": 0.0}, "from charge +2 to +1": {"r²SCAN": -1.02, "HSE06": -1.34, "DD-PBE0": -1.78, "HISS": -1.89, "HSE06, relaxed": -1.35}}, "notes": ["At charge +1, the film doesn't go back once the defect is undone, but in r²SCAN stays 0.39 eV over where it began.", "At charge −1, the film doesn't go back once the defect is undone, but in r²SCAN stays 1.32 eV over where it began.", "In DD-PBE0 and HISS, the other charge is the stable one after that hop."], "note_on_the_runs": "A run of rough relaxations has up to four, with the time of all and the steps of the longest.", "run_times": ["rough r²SCAN relaxations of a search, in our DFT code, 62 runs (165 atoms): 72 to 3,078 s each on 4 vCPUs (AMD EPYC, Intel Xeon).", "relaxations with a learned potential, and not DFT, 3 runs (165 atoms): 4 to 6 s each on one shared H100.", "r²SCAN relaxation and single point, in our DFT code, 6 runs (165 atoms): 242 to 686 s each on 8 vCPUs (Intel Xeon).", "single points in HSE06, DD-PBE0, HISS, with the search for lower states, in our DFT code, 2 runs (165 atoms): 40 to 143 s each on one H100.", "HSE06 relaxation and single point, in our DFT code, 2 runs (165 atoms): 35 to 63 s each on one H100.", "r²SCAN force constants by finite differences, in our DFT code, 3 runs (165 atoms): 226 to 488 s each on 8 vCPUs (Intel Xeon).", "single points in HSE06, DD-PBE0, HISS, with the search for lower states, in our DFT code, 2 runs (165 atoms): 775 to 981 s each on 16 vCPUs (AMD EPYC, Intel Xeon).", "HSE06 relaxation and single point, in our DFT code, 2 runs (165 atoms): 456 to 1,229 s each on 16 vCPUs (AMD EPYC, Intel Xeon).", "the molecule O₂ in each method, in our DFT code (2 atoms): 256 s on 8 vCPUs (AMD EPYC).", "the molecule H₂ in each method, in our DFT code (2 atoms): 149 s on 8 vCPUs (AMD EPYC).", "single points in r²SCAN, HSE06, DD-PBE0, HISS, with the search for lower states, in our DFT code (165 atoms): 2,786 s on 32 vCPUs (AMD EPYC).", "single points in HSE06, with the search for lower states, in our DFT code (165 atoms): 45 s on one H100."]}